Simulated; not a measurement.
{"formula": "GaRuSbO6", "space_group": "P4_2nm", "property": "lattice thermal conductivity", "of": {"temperature_K": 300}, "method": {"name": "the phonons' Boltzmann equation with three-phonon, four-phonon and isotope scattering but none by spins, and wave-like tunnelling between branches, on forces from r²SCAN", "program": "The DFT code, phono3py 4.13 and FourPhonon 1.3, with our own scripts for the force constants", "known_error": "In our test of r²SCAN near 300 K on 44 crystals that are bonded in three dimensions, it lay typically 13% above single crystals' measured values and 50% above polycrystals', and one in ten was off by a factor of 2. None of those was a metal or a magnet, or held hydrogen."}, "notes": ["The conductivity is a mean over directions, for the perfect lattice as it is at 0 K, whether or not that survives to this temperature.", "The force constants were fitted to the forces in 40 randomly displaced supercells, with Born charges found by perturbation theory with PBEsol+U, on the crystal as relaxed in that, with a U of 3.5 eV on Ru.", "The forces are those of the antiferromagnetic state that was calculated, at 0 K. Heat that the spins carry is left out, and so is their scattering of phonons. That scattering would lower the lattice's part, above all where the spins are disordered. In our test at 300 K, MnF₂, MnO and MnTe, and NiO and Fe₂O₃ with a U, came out at 0.7 to 1.4 times their measured conductivities, but Cr₂O₃ at 3.4 times.", "The strongest bonds set the cubic forces' share, which says little of a loosely held atom.", "The carriers' medians are weighted by the heat that each mode carries, and that of the free path needn't be the product of the other two. These medians follow whichever modes still carry the heat, so more scattering can raise them.", "Branches are counted from the lowest at each wavevector.", "The phonons' mesh has 405 wavevectors, and a listed mode's share of the heat is that of all its equivalent wavevectors together. The modes nearest Γ also stand for the longer waves that the mesh misses, so their shares, and those of the lowest frequencies, depend on the mesh.", "Tunnelling between branches is in the conductivity, and is left out of the shares of the heat and of the medians.", "The grains' walls are taken to scatter every phonon. The values by axis within one grain include tunnelling.", "The crystal is taken as perfectly ordered, and any mixing of its elements on one kind of site, as in a solid solution, would usually lower the conductivity, and greatly if their masses differ widely.", "The heat capacity and the diffusivity too are the vibrations' alone.", "Wavevectors q are in the reciprocal axes of the conventional cell.", "The values leave out spin–orbit coupling.", "The remaining notes are on the crystal's structure and ground state.", "The magnetic orders were compared without spin–orbit coupling, which is strong on Ru, and can change which is lowest.", "r²SCAN can choose the wrong magnetic order, or give one to a crystal that really has none."], "caution": "The crystal's structure or ground state is in some doubt; see the notes after the results.", "structure": {"cell": {"a": 4.57, "c": 9.261}, "sites": [["Ga", "2a", 0, 0, 0], ["Ru", "2a", 0, 0, 0.3334], ["Sb", "2a", 0, 0, 0.6668], ["O", "4c", 0.1922, 0.1922, 0.1643], ["O", "4c", 0.1949, 0.1949, 0.4994], ["O", "4c", 0.1956, 0.1956, 0.8336]], "relaxed_in": "r²SCAN", "starting_structure": "a calculated one from the Alexandria database"}, "values": {"conductivity_W_per_m_K": 29, "conductivity_by_axis_W_per_m_K": {"a": 26, "b": 26, "c": 35}, "isotopically_pure_conductivity_W_per_m_K": 30, "conductivity_in_100_nm_grains_W_per_m_K": 15, "conductivity_by_axis_within_one_100_nm_grain_W_per_m_K": {"a": 14, "b": 14, "c": 17}, "frequency_below_which_heat_is_carried_in_100_nm_grains_cm-1": {"50%": 129, "90%": 259}, "percent_of_heat_by_the_lowest_three_branches_in_100_nm_grains": 52, "lattice_thermal_diffusivity_mm2_per_s": 10, "isochoric_heat_capacity_MJ_per_m3_K": 2.78, "heat_carriers": {"median_free_path_nm": 90, "median_speed_km_per_s": 3.9, "median_lifetime_ps": 18, "percent_of_heat_capacity_that_carries_half_the_heat": 1.3}, "frequency_below_which_heat_is_carried_cm-1": {"50%": 96, "90%": 221}, "percent_of_heat_by_frequency_cm-1": {"0 to 50": 17, "50 to 100": 36, "100 to 150": 26, "150 to 200": 9, "200 to 250": 7, "250 to 300": 3, "over 300": 3}, "percent_of_heat_by_branch": {"1": 31, "2": 17, "3": 21, "4": 4, "5": 7, "6": 2, "7 to 54": 18}, "modes_that_carry_the_most_heat": [{"branch": 3, "at": "q = (1/9, 0, 1/5)", "equivalent_wavevectors": 8, "frequency_cm-1": 83, "speed_km_per_s": 7.6, "lifetime_ps": 35, "percent_of_heat": 4.7}, {"branch": 3, "at": "q = (0, 0, 1/5)", "equivalent_wavevectors": 2, "frequency_cm-1": 62, "speed_km_per_s": 8.5, "lifetime_ps": 91, "percent_of_heat": 3.9}, {"branch": 3, "at": "q = (1/9, 0, 0)", "equivalent_wavevectors": 4, "frequency_cm-1": 53, "speed_km_per_s": 6.5, "lifetime_ps": 60, "percent_of_heat": 3.6}, {"branch": 1, "at": "q = (1/9, 0, 0)", "equivalent_wavevectors": 4, "frequency_cm-1": 35, "speed_km_per_s": 4.2, "lifetime_ps": 140, "percent_of_heat": 3.6}, {"branch": 1, "at": "q = (1/9, 0, 1/5)", "equivalent_wavevectors": 8, "frequency_cm-1": 43, "speed_km_per_s": 3.9, "lifetime_ps": 86, "percent_of_heat": 3.1}, {"branch": 1, "at": "q = (1/9, 1/9, 1/5)", "equivalent_wavevectors": 8, "frequency_cm-1": 44, "speed_km_per_s": 3.5, "lifetime_ps": 85, "percent_of_heat": 2.2}, {"branch": 1, "at": "q = (2/9, 1/9, 1/5)", "equivalent_wavevectors": 16, "frequency_cm-1": 68, "speed_km_per_s": 4.3, "lifetime_ps": 32, "percent_of_heat": 2.0}, {"branch": 5, "at": "q = (1/9, 0, 2/5)", "equivalent_wavevectors": 8, "frequency_cm-1": 133, "speed_km_per_s": 7.5, "lifetime_ps": 17, "percent_of_heat": 1.8}], "heat_capacity_weighted_anharmonic_linewidth_percent_of_frequency": 0.8, "cubic_forces_at_classical_thermal_displacements_percent_of_harmonic": 12, "four_phonon_percent_of_heat_carrying_phonons_scattering": 3, "tunnelling_percent_of_conductivity": 1}, "ground_state": {"method": "r²SCAN", "program": "dft", "energy_above_hull_meV_per_atom": 9, "magnetic_order": "antiferromagnetic"}, "notes_on_the_results": {"notes": ["The conductivity would be 3% higher without four-phonon scattering, and 1% higher in the relaxation-time approximation.", "Our own correction for the longest sound waves, which phono3py's mesh samples poorly, gives 13% of the conductivity.", "By the fitted force constants, the lowest optical mode at Γ is 125 cm⁻¹, moving the atoms mostly perpendicular to c, with 61% of its kinetic energy on Sb and 23% on Ga; and the lowest mode of the waves that double the cell, at Z, is 72 cm⁻¹, moving the atoms mostly perpendicular to c, with 37% of its kinetic energy on Sb, 23% on Ru, 21% on O and 20% on Ga. A mode can be low because its atoms are heavy, so these shares needn't show which atom is held most loosely.", "A separate calculation of its harmonic spectrum, by frozen waves, found no imaginary mode at its own wavevectors.", "The remaining notes are on the crystal's structure and ground state.", "Without a U, the gap in r²SCAN of a compound with moments on an open d shell can be several times too narrow."]}, "run_times": {"this_property": ["Drawing of randomly displaced supercells: 4 s on 4 vCPUs (AMD EPYC).", "r²SCAN single point, 44 runs (spin-polarised): from 36 s (108 atoms, 6 k-points) to 4.2 min (180 atoms, 12 k-points) on 16 vCPUs (AMD EPYC), summing to 61 min.", "PBEsol+U single point, 2 runs (36 atoms, 32 k-points, spin-polarised): 18 to 22 s each on 4 vCPUs (AMD EPYC).", "PBEsol+U single point (36 atoms, 100 k-points, spin-polarised): 27 s on 16 vCPUs (Intel Xeon).", "PBEsol+U search for the lowest filling of the orbitals (36 atoms, 9 k-points, spin-polarised, light settings): 87 s on 4 vCPUs (AMD EPYC).", "PBEsol+U relaxation (36 atoms, 32 k-points, spin-polarised, 5 steps): 19 s on 16 vCPUs (AMD EPYC).", "PBEsol+U single point with band energies, 2 runs (36 atoms, 100 k-points, spin-polarised): 39 s (bands at 24 k-points) and 45 s (bands at 41 k-points) on 16 vCPUs (AMD EPYC).", "PBEsol+U DFPT permittivity and Born charges with their ground state (36 atoms, 36 k-points, further k-points of its own for the field's response, spin-polarised): 98 s on 16 vCPUs (AMD EPYC).", "phono3py and FourPhonon, phonon Boltzmann transport with three-phonon scattering and randomly sampled four-phonon processes, after a fit of force constants to given forces (18 atoms, 405 three-phonon q-points): 3.6 min on 16 vCPUs (AMD EPYC).", "Together these used 19 vCPU-hours."]}}